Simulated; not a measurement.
{"formula": "FeNiIrZn", "space_group": "I-4m2", "property": "plasma frequency and Fermi velocity", "method": {"name": "r²SCAN", "program": "The DFT code and BoltzTraP2 26.3.1", "known_error": "In our tests on 28 metals, its plasma frequencies missed the measured ones by 13% in the median and were mostly too high, most of all in the magnets Fe and FeSn, at 1.7 and 2.6 times the measured."}, "notes": ["BoltzTraP2 interpolated the bands from 405 irreducible k-points. The sums over the Fermi surface are at 300 K, without spin–orbit coupling. The plasma frequency is Drude's, unscreened. All electrons are taken to have one mean free path λ, which isn't calculated. Correlations that make electrons heavier are left out.", "These are the figures of the magnetic order that is given, and can change much with that order.", "The remaining notes are on the crystal's structure and ground state.", "r²SCAN puts the magnetic metals Cr, Fe and Co too low in energy beside many of their compounds, so one that has been made can seem unstable, most of all where that element is among its competing phases.", "r²SCAN can give a metal moments that are too large, or that the real one lacks, and can choose the wrong order."], "structure": {"cell": {"a": 3.976, "c": 6.396}, "sites": [["Fe", "2a", 0, 0, 0], ["Ni", "2c", 0, 0.5, 0.25], ["Ir", "2d", 0, 0.5, 0.75], ["Zn", "2b", 0, 0, 0.5]], "relaxed_in": "r²SCAN", "starting_structure": "a calculated one from the Alexandria database"}, "values": {"plasma_frequency_eV": 5.47, "rms_fermi_velocity_1e5_m_per_s": 6.38, "resistivity_times_mean_free_path_1e-16_ohm_m2": 11.8, "lowest_plasma_frequency_eV": 4.5, "highest_plasma_frequency_eV": 7.03, "resistivity_times_mean_free_path_along_best_axis_1e-16_ohm_m2": 6.17, "resistivity_times_mean_free_path_along_worst_axis_1e-16_ohm_m2": 21.8, "spin_polarisation_of_current_percent": 56}, "ground_state": {"method": "r²SCAN", "program": "dft", "energy_above_hull_meV_per_atom": 10, "magnetic_order": "ferromagnetic"}, "notes_on_the_results": {"notes": ["The plasma frequency is 4.50 eV in the ab plane and 7.03 along c, with a root mean square of 5.47.", "The resistivity times λ is 21.8 × 10⁻¹⁶ Ω m² in the ab plane and 6.17 along c, with a harmonic mean of 11.8.", "The mean plasma frequency is 4.84 eV for the majority spin and 2.56 eV for the minority spin, which add in squares. In these sums the two spins have 0.12 and 0.23 states per eV and atom, with root-mean-square velocities of 9.56 and 3.69 × 10⁵ m/s. With one relaxation time, the current's spin polarisation is 56%, in favour of the majority spin."]}, "run_times": {"this_property": ["r²SCAN single point with band energies, 3 runs (4 atoms, 17×17×17 k-mesh, spin-polarised): from 11 s (bands at 163 k-points) to 14 s (bands at 405 k-points) on 16 vCPUs (AMD EPYC), summing to 37 s.", "BoltzTraP2, band interpolation and Boltzmann transport, 2 runs (4 atoms, 7 bands): 13 s (405 irreducible k-points) and 14 s (163 irreducible k-points) on 4 vCPUs (AMD EPYC).", "Together these used 12 vCPU-minutes."]}}